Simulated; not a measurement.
{"formula": "Y2Au4Ga5", "space_group": "Fmmm", "property": "optical response and colour of a metal", "method": {"name": "r²SCAN", "program": "dft", "known_error": "In our tests on 21 metals, its reflectance near 633 nm missed the measured one by 4 percentage points in the median, but by 19 to 28 in copper, TiN and AuAl₂, and in an earlier test by 38 in VN."}, "notes": ["The spectrum is that of independent particles, without local fields or spin–orbit coupling. The free electrons' damping isn't calculated, but taken as 0.1 eV. The transitions between bands are smeared by 0.1 eV, and their lifetimes, which would smooth peaks and dips, are left out.", "A reflectance is a flat surface's at normal incidence, and the colour is that of its mirror reflection in daylight. They and ε are means over polarisations. The film is free-standing and has that mean ε, and the sunlight is AM1.5G. The sphere is far smaller than the wavelength, and a value for a range is a mean over photon energy.", "r²SCAN puts the filled d bands of Au too high, so any transitions from them begin too low, in a true metal by some tenths of an eV.", "The lowest plasmon is taken as the first energy at which ε₁ rises through zero with an ε₂ under 2, or under 5 if that zero is sharp. The strongest peak of energy loss can lie far higher. Over 8 eV ε₁ often grazes zero, so the plasmon can be many eV wide, and another zero could have counted. Its energy hasn't been tested against measurement."], "values": {"unscreened_plasma_energy_of_free_electrons_eV": 4.28, "least_unscreened_plasma_energy_over_polarisations_eV": 3.82, "polarisation_of_plasmon_and_onset": "along c", "lowest_plasmon_eV": 12.47, "interband_onset_eV": null, "reflectance_percent": {"450 nm": 61, "550 nm": 64, "633 nm": 67, "650 nm": 67}, "permittivity_at_633_nm": {"ε1": -11, "ε2": 30}, "interband_ε2": {"0.5 eV": 44, "0.75 eV": 49, "1 eV": 42, "1.25 eV": 42, "1.5 eV": 39, "2 eV": 28, "3 eV": 13, "5 eV": 5.8}, "plasmonic_quality_−ε1/ε2_at_633_nm": 0.35, "colour_CIELAB": {"L*": 84, "a*": 1, "b*": 3, "C*": 3}, "sunlight_absorbed_by_an_opaque_piece_percent": 36, "daylight_through_a_10_nm_film_percent": 18, "width_of_hyperbolic_range_eV": 0.0, "absorption_of_a_small_sphere_in_water_um2_per_um3": {"400 to 700 nm": 14, "700 to 1350 nm": 3.5}, "mean_interband_ε2_from_800_to_2500_nm": 43}, "structure": {"cell": {"a": 5.338, "b": 9.036, "c": 17.902}, "sites": [["Y", "8i", 0, 0, 0.3993], ["Au", "16m", 0, 0.1609, 0.1351], ["Ga", "4a", 0, 0, 0], ["Ga", "8e", 0.25, 0.25, 0], ["Ga", "8f", 0.25, 0.25, 0.25]], "relaxed_in": "r²SCAN", "starting_structure": "a calculated one from the Alexandria database"}, "ground_state": {"method": "r²SCAN", "program": "dft", "energy_above_hull_meV_per_atom": 95, "magnetic_order": "none"}, "notes_on_the_results": {"notes": ["The free electrons' plasma energy is 4.28 eV (4.3 along a, 3.8 along b and 4.7 along c). The plasmon is given for light polarised along c, where the crystal conducts best. That polarisation's ε₁ first rises through zero at 0.73 eV, but with an ε₂ of 63 that is too damped to count as a plasmon. The lowest zero that is sharp, or has little loss, is the plasmon at 12.47 eV.", "For light polarised along c, the ε₂ of the transitions between bands is already over 1 at 0.3 eV, the lowest energy that is looked at, so no onset is given. A clear window, in which it stays under 1 just above the plasmon, is looked for only where the plasmon lies under 5 eV.", "At 633 nm, depending on the polarisation, it reflects 64% along a, 66% along b and 69% along c, a contrast of 5 points.", "The absorption of a small sphere of it in water has no strong, clear peak between 0.5 and 5 eV, but rises to 92 μm² per μm³ by 5 eV. The sphere's plasmon needs ε₁ near −3.5 and a small ε₂.", "From 1.08 eV to 1.70 eV, ε₁ is negative for one polarisation and positive for another, and that is the widest of several such stretches. But to count as hyperbolic it has to be larger in size than ε₂ in both, and no such range is 0.05 eV wide. Within that stretch it comes nearest at 1.46 eV, where ε is 1.3 + 37i along a, 9.1 + 34i along b and −13 + 49i along c."]}, "run_times": {"this_property": ["r²SCAN single point with independent-particle optics (11 atoms, 300 k-points, 150-point k-mesh for the optics, 156 bands, k·p interpolation between the k-points): 82 s on 4 vCPUs (AMD EPYC)."]}}